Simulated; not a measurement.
{"formula": "RbNaHfTe3", "space_group": "C2/c", "property": "electric field gradients and quadrupole couplings", "method": {"name": "r²SCAN+rVV10", "program": "dft", "known_error": "In our tests on 74 crystals, 83 quadrupole couplings of various elements lay typically 10% from the measured ones, and within 25% four times in five, though small ones can be far off."}, "notes": ["The gradients are for atoms at rest. Vzz is the tensor's principal value of largest size. A coupling is the size of eQVzz/h, for the isotope's tabulated quadrupole moment Q (Stone, IAEA, INDC(NDS)-0833, 2021). A site's number counts its element's sites in the structure's order.", "Spin–orbit coupling is left out, which can move the gradients at and beside Hf and Te. In our tests it moved some heavy elements' by next to nothing, and Bi's in Bi₂Se₃ by over half.", "The remaining notes are on the crystal's structure and ground state.", "Without spin–orbit coupling, a narrow gap in r²SCAN+rVV10 of a compound of Sb, Te, Hg or Tl can be too wide as well as too narrow."], "caution": "Some of these results are doubtful; see the notes after them.", "values": {"sites": {"Rb": {"Vzz_1e21_V_per_m2": -2.07, "asymmetry": 0.64, "isotope": "87Rb", "quadrupole_coupling_size_MHz": 6.69, "highest_NQR_line_MHz": 3.57}, "Na": {"Vzz_1e21_V_per_m2": -0.44, "asymmetry": 0.07, "Vzz_axis": "along b (towards a neighbouring Te)", "isotope": "23Na", "quadrupole_coupling_size_MHz": 1.11, "highest_NQR_line_MHz": 0.554}, "Hf": {"Vzz_1e21_V_per_m2": 8.09, "asymmetry": 0.86, "isotope": "177Hf", "quadrupole_coupling_size_MHz": 659, "highest_NQR_line_MHz": 130}, "Te1": {"Vzz_1e21_V_per_m2": -5.0, "asymmetry": 0.66}, "Te2": {"Vzz_1e21_V_per_m2": -4.06, "asymmetry": 0.82}}}, "structure": {"cell": {"a": 7.76, "b": 15.541, "c": 7.527, "beta": 104.36}, "sites": [["Rb", "4e", 0, 0.2501, 0.25], ["Na", "4e", 0, 0.5814, 0.25], ["Hf", "4e", 0, 0.9475, 0.25], ["Te", "4e", 0, 0.7742, 0.25], ["Te", "8f", 0.2391, 0.0469, 0.5082]], "relaxed_in": "r²SCAN+rVV10", "starting_structure": "a calculated one, made by putting other elements into a structure from the Materials Project or the Crystallography Open Database and relaxing it with the learned potential PET-OMat"}, "ground_state": {"method": "r²SCAN+rVV10", "program": "dft", "energy_above_hull_meV_per_atom": 46, "magnetic_order": "none"}, "notes_on_the_results": {"notes": ["Where the asymmetry is near 1, Vzz's sign and axis say little."]}, "run_times": {"this_property": ["r²SCAN+rVV10 single point with electric field gradients (12 atoms, 96 k-points): 14 s on 16 vCPUs (Intel Xeon)."]}}